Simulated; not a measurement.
{"formula": "CaAl4O7", "space_group": "C2/c", "property": "point defect", "of": {"defect": "F on O's site", "site": ["O", "8f", 0.1185, 0.2549, 0.6489]}, "method": {"name": "HSE06 supercell at one k-point, with the atoms held where r²SCAN left them after a search in PBEsol, and corrected for its size", "program": "VASP 6.6.1, with our DFT code for the band gap and the permittivities, and pydefect 0.10.1 for the correction", "known_error": "Twenty donors' levels were 0.13 eV from measured ones on average, but the eight deeper than 0.1 eV were 0.3 off and the worst 1.2."}, "notes": ["Only the nearest neighbours are listed, so longer bonds may be left out.", "The remaining notes are on the crystal's structure and ground state.", "The gap in r²SCAN is typically 20 to 30% too narrow, by our tests."], "caution": "Some of these results are doubtful; see the notes after them.", "values": {"host_band_gap_eV": 5.83, "stable_charges": null, "transition_levels": [{"charges": "+1/-1", "above_valence_band_eV": null, "below_conduction_band_eV": null}]}, "structure": {"cell": {"a": 12.855, "b": 8.876, "c": 5.449, "beta": 106.51}, "sites": [["Ca", "4e", 0, 0.1937, 0.25], ["Al", "8f", 0.1204, 0.4405, 0.7442], ["Al", "8f", 0.1632, 0.0861, 0.8038], ["O", "4e", 0, 0.4681, 0.25], ["O", "8f", 0.1152, 0.0532, 0.0689], ["O", "8f", 0.1185, 0.2549, 0.6489], ["O", "8f", 0.1929, 0.4436, 0.0808]], "relaxed_in": "r²SCAN", "starting_structure": "a measured one from the Crystallography Open Database"}, "ground_state": {"method": "r²SCAN", "program": "our DFT code", "energy_above_hull_meV_per_atom": 3, "magnetic_order": "none"}, "notes_on_the_results": {"notes": ["Charges from +1 to −1 were calculated, in a supercell of 96 atoms whose images lie 10.4 Å apart. There, at one mean-value k-point, away from Γ, VASP relaxed twelve defect structures with PBEsol, and then, with r²SCAN, the best at each charge that the defect held. A relaxation stops, often at its first step in the second functional, once it is predicted to gain under 4 meV more in the first or 8 meV in the second, and that gain is counted. One that runs out of steps may have up to 50 meV left. The size correction (after Kumagai and Oba) uses a static permittivity of 6.2 to 13.5 by axis. Of three sites it is on the one that is lowest at a charge of +1, by 0.07 and 0.10 eV in PBEsol. Its other charges were started only there, and on another site its levels may differ. Of the four sites that O has, only three were calculated.", "VASP then ran HSE06 on three of the defect's structures and on the perfect cell, with the atoms held. Those are the states that were stable in r²SCAN or might become so, and the hybrid hasn't tested any other charge. The valence-band top is the perfect cell's highest level, moved by r²SCAN's step from its k-point to the true top, and the gap of 5.8 eV is HSE06's by our DFT code.", "As the Fermi level rises through the gap, the defect's charge seems to go from +1 to −1. (+1/−1) isn't settled: at a charge of 0, the study in r²SCAN, with self-interaction taken out, traps its electron, and the hybrid binds it less than that study does, and by under 0.6 eV if at all, on a structure from that study. Whatever that state's energy, the charges +1 and −1 cross 4.99 eV above the valence-band top and 0.84 eV below the conduction-band bottom, so the donor level is at least that deep. The charge of −1 may not be stable at all, since the state at a charge of 0 may lie lower.", "Counting from the valence-band top, the study from r²SCAN's energies, in the same gap, has (+1/0) at 4.77 eV; (0/−1) unsettled at 5.17 eV. That study's energy at a charge of 0 isn't plain r²SCAN's, whose self-interaction tends to spread a carrier. The trapped electron's energy is taken from its orbital, as calculated in the same structure without that carrier. Not all of that study's levels are settled.", "At a charge of +1, it has 2 Al at 1.83 Å and 1 Ca at 2.54 Å, where O had 2 Al at 1.73 Å and 1 Ca at 2.34 Å. At a charge of −1, it has 1 Al at 1.91 Å and 1 Ca at 2.42 Å, where O had 2 Al at 1.73 Å and 1 Ca at 2.34 Å (of which 1 Al is now 2.85 Å away), and lies 1.6 Å off the site.", "With self-interaction taken out, the study in r²SCAN traps an electron 1.06 eV from the conduction-band bottom, at a charge of 0. Methods can differ by half an eV or more on such a carrier, even on one structure.", "These further numbers aren't settled. A state at a charge of 0 isn't counted, since a carrier is bound less than in r²SCAN with its self-interaction taken out. If it is counted, then by HSE06's own states, at +1, 0 and −1, the metastable (+1/0) lies 0.32 eV below the conduction-band bottom.", "HSE06 often makes so wide a gap too narrow, by a few tenths of an eV or, in the widest, by over 2 eV, so levels may lie further from one edge or both than is given, and one just inside the true gap may be missed."]}, "run_times": {"this_property": ["Our DFT code, r²SCAN single point (24 atoms, 36 k-points): 13 s on 4 vCPUs (AMD EPYC).", "Our DFT code, HSE06 single point (24 atoms, 30 k-points): 58 s on 16 vCPUs (AMD EPYC).", "Our DFT code, r²SCAN single point with band energies (24 atoms, 60 k-points, bands at 4 k-points): 16 s on 4 vCPUs (AMD EPYC).", "Our DFT code, r²SCAN DFPT Γ-point phonons, permittivity and Born charges with their ground state (24 atoms, 36 k-points, further k-points of its own for the field's response): 36 s on 16 vCPUs (AMD EPYC).", "pydefect, finite-size charge corrections, 16 runs: 2 to 5 s each on 4 vCPUs (AMD EPYC), summing to 48 s.", "Its runs, timed or not, include those on the perfect crystal, and the semilocal search for the defect's structures."]}}